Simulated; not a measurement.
{"series": "Guests put into the same voids of amorphous W₅₀Si₂₀N₃₀, in which only the guest changes", "guest": "Li", "host": "amorphous W₅₀Si₂₀N₃₀", "what": "One extra Li atom, put in turn into each cell's roomiest void and the roomiest that lies 4.5 Å or more from that, and the lowest way that was found out of the place in which it comes to rest. That can be the site of a host atom, which it has pushed away. These are single hops, often uphill or with neighbours moving too, and not a path across the film.", "method": "Plane-wave PAW DFT in our DFT code, in neutral cells at the host's own lattice, with a Gaussian smearing of 0.1 eV and no vibrational terms. r²SCAN relaxed the atoms to about 0.025 eV/Å, and ran climbing-image elastic bands to 0.06, at the one k-point (¼, ¼, ¼) and without the program's default test that a top has only one unstable direction. Its energies are single points with a search for lower electronic states, on a shifted 2×2×2 mesh, with a smooth cutoff centred on 510 eV, and are extrapolated to no smearing. PBEsol and RPBE have the same structures, scaled to the host's volume in that functional, with no relaxation or search of their own, so a very low barrier can come out negative. They start from r²SCAN's state, or for a foreign guest from V to Ni afresh, with a moment on it.", "search": "The learned potential PET-MAD-S 1.6 let the guest fall, up to six times, to any lower state that it found within 2 Å or behind a barrier under 0.3 eV. It then pulled it in up to 16 directions until it rested in a well 2 Å or more away, and relaxed up to six of those paths. r²SCAN ran up to four of the lowest. From r²SCAN's start, another learned potential then made bands to up to 32 points around the guest, and r²SCAN ran up to three of the lowest. Where r²SCAN met a lower start, both searches proposed again from there, for up to six rounds in all. r²SCAN's lowest band from the last start that moves the guest 1.8 Å or more is given, with any that ends in a well preferred. In 2 of the voids a like guest's result pointed to a much lower path or site, so its path, or its whole structure with this guest in its place, was tried too, with more rounds from any lower start. ", "definitions": "The solution energy is the cell's with the guest, less the host's and that of an atom of the guest's element. Where the host relaxed to a lower state once the guest was taken out, that state is the reference (host_settled_by_eV). The barrier is the path's top over its start, and the top over the element is the sum of those two. Any settling of the glass along the path counts in its top and end. An element's reference is its crystal, relaxed in each functional: body-centred cubic Li. A rate is (kT/h) exp(−barrier/kT), with that prefactor assumed, for a guest that is already at the start. It ignores the hop back, and so is no rate of diffusion. Neighbours lie within 0.45 Å of the sum of the two covalent radii. Charges and volumes are Bader's, and are null where the program warned of unstable basins at or beside the guest, and for Be, whose charges proved erratic. Moments are Hirshfeld's, and in a host that is otherwise no magnet a small one on the cell alone may be an artefact. atoms_near lists those within 3.6 Å of the guest, by their x, y and z from it in Å. band is at the one k-point, and gives each image's distance of the guest from its start in Å, and its energy in eV. Of the other bands, an unfinished one was usually stopped as too high, so its top is no saddle, and one to no well ends under 0.05 eV below its top. band's_warnings are the program's own codes. estimated_change_at_a_relaxed_volume_eV comes from the pressures and the bulk modulus, and isn't included in any value.", "lab_check": "This missed its check. It rests on three loose measurements of Cu's activation energy, with a mark of 25% on average. The last probably includes the energy of solution, and our mean top over the element is 58% under it. We found no value that we could use for amorphous Ta–N, Ta–Si–N, Ti–Si–N, W–N or a carbide. In 32 scored cases in metallic glasses the same barrier was on average 53% off, and too low in all. So these single hops' barriers and rates shouldn't be taken for those of long-range diffusion. No solution energy was checked.", "known_errors": "Sites differ, so in nitrides and carbides a case's mean solution energy has a standard error of about 0.24 eV (34% of its typical size), and its mean barrier one of 0.23 eV (18%). In other hosts those are 0.16 eV (26%) and 0.18 eV (16%). A missed path leaves a barrier too high, and a missed site leaves a solution energy too high and usually its barrier too low. A settling of the glass that no run exposed counts as binding, and leaves a solution energy too low. The later rounds of the search lowered the first round's top by over 0.1 eV in 161 of 791 voids. In 5% of hops the motion across the top is chiefly the host's, so the barrier of the guest's own step may differ. In 15 cases, a search twice as hard from another seed moved 90 solution energies by a mean of 0.24 eV (31% of their mean size): 22 down and 14 up by over 0.1 eV, and at worst by 2.0. It moved 88 barriers by a mean of 0.29 eV (22% of their mean size): 22 down and 24 up by over 0.1 eV, and at worst by 2.5. It moved those 15 cases' mean barriers by a mean of 0.16 eV (12% of their mean size). Going from the one k-point to the mesh moved 1309 barriers of voids and vacancies by a mean of 0.05 eV (5% of their mean size), and a 3×3×3 mesh then moved 16 voids' barriers by a mean of 0.02 eV (1% of their mean size). VASP's r²SCAN, on the same structures, differed from 23 barriers by a mean of 0.005 eV (0.5% of their mean size). The test of a top's order left 13 voids' barriers unchanged, 12 of them in metallic glasses. Three more, in trial cells of nitrides, gave no comparison, as the repeat found a lower start. No larger cell was tried.", "note": "These cells have only 0.4 to 0.9 N beside each Si, against 2.2 to 3.2 in our W–Si–N glasses with more N. So fast a quench may leave too few Si–N bonds, and the effect on these values is untested.", "the_host": {"cells": "3 periodic cells with no surface, chosen from four or five for a low energy and no strong Bragg peak, though so small a cell can be partly ordered or demixed. Learned potentials quenched them from the melt (NEP89, under 1 GPa, at about 8 and 30 K/ps; PET-MAD-S 1.6 at about 200 K/ps), with springs to keep hot anions from pairing. The learned PET-MAD-S 1.6 annealed each briefly and kept whichever of 340 or more local disturbances, swaps of unlike atoms among them, lowered it, and r²SCAN relaxed it to about zero stress. Such a glass can still settle further, and a deposited film can be more porous, less pure or crystalline.", "atoms_in_a_cell": {"N": 33, "Si": 22, "W": 55}, "in_r²SCAN_without_spin": {"density_g_cm3": 13.04, "one_cell's_rough_bulk_modulus_GPa": 250, "states_at_the_Fermi_level_per_eV_and_atom": 0.35, "mean_Bader_charges_e": {"N": -1.6, "Si": 0.22, "W": 0.87}}}, "over_the_voids": {"solution_energy_eV": {"count": 6, "mean": {"r²SCAN": -0.76, "PBEsol": -0.8, "RPBE": -0.6}, "r²SCAN's_range": [-1.6, 0.0], "r²SCAN's_standard_error": 0.25, "methods'_agreement_beyond_0.05_eV": {"on_each_member's_sign": {"agree": 4, "disagree": 1, "too_close_to_tell": 1}, "on_each_pair's_order": {"agree": 14, "disagree": 0, "too_close_to_tell": 1}}}, "barrier_eV": {"count": 6, "mean": {"r²SCAN": 1.64, "PBEsol": 1.61, "RPBE": 1.54}, "r²SCAN's_range": [0.4, 2.38], "r²SCAN's_standard_error": 0.3, "methods'_agreement_beyond_0.05_eV": {"on_each_member's_sign": {"agree": 6, "disagree": 0}, "on_each_pair's_order": {"agree": 15, "disagree": 0}}}, "top_over_the_element_eV": {"count": 6, "mean": {"r²SCAN": 0.89, "PBEsol": 0.8, "RPBE": 0.95}, "r²SCAN's_range": [-0.35], "r²SCAN's_standard_error": 0.4, "methods'_agreement_beyond_0.05_eV": {"on_each_member's_sign": {"agree": 6, "disagree": 0}, "on_each_pair's_order": {"agree": 13, "disagree": 0, "too_close_to_tell": 2}}}}, "voids": [{"cell": 1, "solution_energy_eV": {"r²SCAN": -0.73, "PBEsol": -0.7, "RPBE": -0.61}, "barrier_eV": {"r²SCAN": 2.28, "PBEsol": 2.21, "RPBE": 2.11}, "top_over_the_element_eV": {"r²SCAN": 1.55, "PBEsol": 1.52, "RPBE": 1.49}, "end_over_start_eV": {"r²SCAN": 2.11, "PBEsol": 2.06, "RPBE": 1.96}, "log10_of_the_hop's_rate_per_s": {"100 °C": {"r²SCAN": -17.9, "PBEsol": -17.0, "RPBE": -15.5, "spread": 2.4}, "400 °C": {"r²SCAN": -3.9, "PBEsol": -3.4, "RPBE": -2.6, "spread": 1.3}}, "in_r²SCAN": {"start's_distance_from_the_void_Å": 0.2, "at_the_start": {"neighbours": {"N": {"count": 3, "shortest_Å": 1.99, "mean_Å": 2.12}, "Si": {"count": 3, "shortest_Å": 2.62, "mean_Å": 2.69}, "W": {"count": 8, "shortest_Å": 2.55, "mean_Å": 2.88}}, "charge_e": 0.85, "volume_Å³": 2.7, "moment_μB": 0.0, "atoms_near": "N -0.02 -1.91 -0.55; N 0.14 -0.58 1.96; N 2.32 -0.30 0.13; W 1.30 -1.95 0.99; Si -0.08 2.41 1.02; W 2.07 1.66 -0.30; Si -2.51 0.72 0.59; W -2.02 -1.84 -0.07; W -1.98 0.54 -1.82; Si 0.64 1.44 -2.27; W 1.47 0.85 2.41; W -0.21 -1.61 -2.52; W 2.25 -0.98 -1.87; W -1.55 -0.08 2.91"}, "host_atoms_displaced_over_1_Å_at_the_start": {}, "rise_in_the_cell's_pressure_on_insertion_GPa": 1.31, "estimated_change_at_a_relaxed_volume_eV": {"solution_energy": -0.02, "barrier": -0.05}, "at_the_top": {"neighbours": {"N": {"count": 2, "shortest_Å": 1.87, "mean_Å": 1.89}, "Si": {"count": 1, "shortest_Å": 2.29, "mean_Å": 2.29}, "W": {"count": 5, "shortest_Å": 2.51, "mean_Å": 2.73}}, "charge_e": 0.84, "volume_Å³": 2.7, "moment_μB": 0.0, "atoms_near": "N 1.19 0.34 1.39; N 0.89 -1.23 -1.15; Si -1.30 1.89 0.03; W -1.07 -1.87 -1.29; W 2.34 -1.00 0.34; W -0.38 1.08 2.44; W -0.79 1.36 -2.29; W -3.09 0.21 0.23; Si 0.73 -2.65 1.59; W 0.94 -0.57 -3.22; Si 1.09 3.23 0.54; W -2.43 -1.45 2.06; Si -2.56 -0.34 -2.46; N 3.50 0.59 -0.42"}, "moving_most_across_the_top": "the guest", "at_the_end": {"neighbours": {"N": {"count": 2, "shortest_Å": 1.93, "mean_Å": 1.99}, "Si": {"count": 2, "shortest_Å": 2.57, "mean_Å": 2.59}, "W": {"count": 7, "shortest_Å": 2.48, "mean_Å": 2.84}}, "charge_e": 0.84, "volume_Å³": 2.7, "moment_μB": 0.0}, "jump_Å": 2.32, "neighbours_left_behind": 7, "other_atoms_that_moved_over_1_Å": ["Si 1.4", "W 1.3"], "band": [[0.0, 0.0], [0.1, 0.31], [0.1, 0.34], [0.1, 0.65], [0.2, 1.41], [0.2, 1.9], [0.4, 1.96], [1.0, 2.22], [1.6, 2.32], [1.9, 2.28], [2.3, 2.19]], "other_bands'_tops_eV": ["2.53", "2.53", "2.53 (to no well)", "2.53 (to no well)", "2.67 (to no well)", "3.40 (unfinished)"], "proposed_paths_that_gave_no_band": 1, "moved_with_spin": false, "rise_in_the_cell's_pressure_from_start_to_top_GPa": 0.93}}, {"cell": 1, "solution_energy_eV": {"r²SCAN": -1.28, "PBEsol": -1.26, "RPBE": -1.04}, "barrier_eV": {"r²SCAN": 2.38, "PBEsol": 2.34, "RPBE": 2.24}, "top_over_the_element_eV": {"r²SCAN": 1.11, "PBEsol": 1.07, "RPBE": 1.2}, "end_over_start_eV": {"r²SCAN": 2.06, "PBEsol": 2.01}, "log10_of_the_hop's_rate_per_s": {"100 °C": {"r²SCAN": -19.3, "PBEsol": -18.7, "RPBE": -17.3, "spread": 2.0}, "400 °C": {"r²SCAN": -4.7, "PBEsol": -4.3, "RPBE": -3.6, "spread": 1.1}}, "host_settled_by_eV": {"r²SCAN": 0.17}, "in_r²SCAN": {"start's_distance_from_the_void_Å": 0.3, "at_the_start": {"neighbours": {"N": {"count": 3, "shortest_Å": 1.91, "mean_Å": 1.96}, "Si": {"count": 2, "shortest_Å": 2.51, "mean_Å": 2.67}, "W": {"count": 4, "shortest_Å": 2.58, "mean_Å": 2.65}}, "charge_e": 0.85, "volume_Å³": 2.6, "moment_μB": 0.0, "atoms_near": "N 1.77 0.50 0.51; N 0.47 -1.81 0.55; N -0.44 1.90 -0.58; Si -2.05 -1.17 -0.87; W 0.86 2.23 0.99; W -0.97 0.92 -2.28; W -1.36 -1.63 1.60; W 2.34 -1.36 -0.13; Si -0.24 0.69 2.72; Si 1.66 -0.21 -2.35; Si -1.85 2.57 0.33; N -2.84 -0.24 1.69; W -0.24 -3.44 -0.30; W 3.13 1.48 -0.64"}, "host_atoms_displaced_over_1_Å_at_the_start": {}, "rise_in_the_cell's_pressure_on_insertion_GPa": 0.65, "estimated_change_at_a_relaxed_volume_eV": {"solution_energy": -0.01, "barrier": -0.03}, "at_the_top": {"neighbours": {"N": {"count": 2, "shortest_Å": 1.84, "mean_Å": 1.89}, "Si": {"count": 3, "shortest_Å": 2.21, "mean_Å": 2.31}, "W": {"count": 5, "shortest_Å": 2.74, "mean_Å": 2.89}}, "charge_e": 0.84, "volume_Å³": 2.6, "moment_μB": 0.0, "atoms_near": "N -0.73 0.16 1.68; N -1.43 -1.26 -0.32; Si 1.93 -1.04 -0.28; Si -1.87 1.09 0.75; Si -0.51 1.60 -1.78; W 0.03 -2.70 -0.44; W 2.22 1.24 -1.16; W -1.86 -1.61 1.62; N 0.91 0.92 -2.66; W -2.63 0.14 -1.38; W 0.08 3.00 0.24; Si -0.25 1.00 3.10; N 3.12 -0.59 -1.57; N -0.54 2.73 2.24"}, "moving_most_across_the_top": "Si, 2.2 Å from the guest", "at_the_end": {"neighbours": {"N": {"count": 1, "shortest_Å": 1.83, "mean_Å": 1.83}, "Si": {"count": 3, "shortest_Å": 2.31, "mean_Å": 2.55}, "W": {"count": 5, "shortest_Å": 2.68, "mean_Å": 2.92}}, "charge_e": 0.84, "volume_Å³": 2.9, "moment_μB": 0.0}, "jump_Å": 3.31, "neighbours_left_behind": 7, "other_atoms_that_moved_over_1_Å": ["Si 1.7"], "band": [[0.0, 0.0], [0.6, 0.39], [1.4, 0.76], [1.9, 1.38], [2.3, 2.1], [2.6, 2.36], [2.7, 2.45], [2.8, 2.34], [3.3, 2.09]], "other_bands'_tops_eV": ["2.45", "2.45", "2.58 (unfinished)", "2.73 (unfinished)", "4.01 (unfinished)"], "moved_with_spin": false, "rise_in_the_cell's_pressure_from_start_to_top_GPa": 0.84}}, {"cell": 2, "solution_energy_eV": {"r²SCAN": -0.74, "PBEsol": -0.93, "RPBE": -0.63}, "barrier_eV": {"r²SCAN": 0.4, "PBEsol": 0.39, "RPBE": 0.36}, "top_over_the_element_eV": {"r²SCAN": -0.35, "PBEsol": -0.54, "RPBE": -0.27}, "end_over_start_eV": {"r²SCAN": 0.33, "PBEsol": 0.34, "RPBE": 0.26}, "log10_of_the_hop's_rate_per_s": {"100 °C": {"r²SCAN": 7.5, "PBEsol": 7.6, "RPBE": 8.0, "spread": 0.5}, "400 °C": {"r²SCAN": 10.2, "PBEsol": 10.2, "RPBE": 10.4, "spread": 0.2}}, "in_r²SCAN": {"start's_distance_from_the_void_Å": 2.4, "at_the_start": {"neighbours": {"N": {"count": 2, "shortest_Å": 1.99, "mean_Å": 2.06}, "Si": {"count": 3, "shortest_Å": 2.42, "mean_Å": 2.65}, "W": {"count": 7, "shortest_Å": 2.66, "mean_Å": 2.78}}, "charge_e": 0.84, "volume_Å³": 2.8, "moment_μB": 0.0, "atoms_near": "N 1.19 1.56 -0.36; N -0.17 -2.10 -0.25; Si -0.70 0.28 2.30; W 0.81 0.98 -2.34; Si -2.33 1.20 0.65; W 0.16 -1.52 -2.23; W 0.67 2.25 1.42; W -2.20 -1.70 0.04; W 2.77 0.35 -0.13; W 1.88 -2.09 -0.15; Si 1.84 -0.55 2.09; W -0.27 -2.27 1.87; N -1.92 -1.74 -2.07; Si -0.92 2.66 -1.84"}, "host_atoms_displaced_over_1_Å_at_the_start": {}, "rise_in_the_cell's_pressure_on_insertion_GPa": 0.07, "estimated_change_at_a_relaxed_volume_eV": {"solution_energy": 0.0, "barrier": 0.0}, "at_the_top": {"neighbours": {"N": {"count": 1, "shortest_Å": 2.34, "mean_Å": 2.34}, "Si": {"count": 2, "shortest_Å": 2.49, "mean_Å": 2.51}, "W": {"count": 6, "shortest_Å": 2.63, "mean_Å": 2.82}}, "charge_e": 0.84, "volume_Å³": 3.1, "moment_μB": 0.0, "atoms_near": "N -0.51 -2.07 -0.96; Si -1.30 1.13 1.80; Si 0.48 2.33 -0.84; W 2.21 0.58 -1.30; W -0.80 -2.24 1.13; W 1.58 -1.91 -1.17; N 2.56 1.16 0.64; W -2.04 2.00 -0.44; W -2.32 -1.34 -1.12; N 1.10 -0.47 -2.68; Si 0.46 -0.28 2.89; N 1.25 -2.60 0.75; W -0.53 0.66 -3.00; N -3.20 0.41 -0.77; W -3.25 -0.30 1.18"}, "moving_most_across_the_top": "the guest", "at_the_end": {"neighbours": {"N": {"count": 2, "shortest_Å": 2.05, "mean_Å": 2.18}, "Si": {"count": 2, "shortest_Å": 2.55, "mean_Å": 2.57}, "W": {"count": 6, "shortest_Å": 2.58, "mean_Å": 2.7}}, "charge_e": 0.82, "volume_Å³": 2.9, "moment_μB": 0.0}, "jump_Å": 2.22, "neighbours_left_behind": 8, "other_atoms_that_moved_over_1_Å": [], "band": [[0.0, 0.0], [0.1, -0.01], [0.9, 0.18], [1.4, 0.3], [1.8, 0.39], [2.0, 0.37], [2.2, 0.34]], "band's_warnings": ["neb_end_point"], "other_bands'_tops_eV": ["1.59", "1.79", "1.87", "1.55 (unfinished)", "1.59 (unfinished)"], "moved_with_spin": false, "rise_in_the_cell's_pressure_from_start_to_top_GPa": 0.05}}, {"cell": 2, "doubts": ["Some of these results are doubtful; see the notes after them."], "solution_energy_eV": {"r²SCAN": -1.6, "PBEsol": -1.55, "RPBE": -1.34}, "barrier_eV": {"r²SCAN": 1.28, "PBEsol": 1.09, "RPBE": 1.16}, "top_over_the_element_eV": {"r²SCAN": -0.32, "PBEsol": -0.47, "RPBE": -0.18}, "end_over_start_eV": {"r²SCAN": 0.92, "PBEsol": 0.7, "RPBE": 0.83}, "log10_of_the_hop's_rate_per_s": {"100 °C": {"r²SCAN": -4.4, "PBEsol": -1.8, "RPBE": -2.8, "spread": 2.6}, "400 °C": {"r²SCAN": 3.6, "PBEsol": 5.0, "RPBE": 4.5, "spread": 1.4}}, "host_settled_by_eV": {"r²SCAN": 0.62}, "in_r²SCAN": {"start's_distance_from_the_void_Å": 1.1, "at_the_start": {"neighbours": {"N": {"count": 3, "shortest_Å": 2.07, "mean_Å": 2.11}, "Si": {"count": 1, "shortest_Å": 2.67, "mean_Å": 2.67}, "W": {"count": 7, "shortest_Å": 2.79, "mean_Å": 3.04}}, "charge_e": 0.89, "volume_Å³": 3.0, "moment_μB": 0.0, "atoms_near": "N 0.80 -1.83 0.53; N -2.00 0.46 0.57; N 0.59 1.57 1.33; N -0.80 -0.69 -2.21; N -0.67 2.04 -1.19; Si 2.37 0.68 -1.00; W -2.48 -0.09 -1.28; N -0.87 -0.66 2.65; W -1.26 2.46 0.78; W 2.39 0.69 1.58; W 1.13 -0.79 -2.71; W 0.85 -1.79 2.53; W 2.72 -1.69 0.31; W 0.53 1.86 -2.59; W -0.57 -3.29 0.43; W -2.59 -1.14 1.89; W 0.13 1.02 3.28; W -1.28 -2.65 -2.06"}, "host_atoms_displaced_over_1_Å_at_the_start": {"N": 1, "Si": 3, "W": 2}, "rise_in_the_cell's_pressure_on_insertion_GPa": 0.3, "estimated_change_at_a_relaxed_volume_eV": {"solution_energy": 0.0, "barrier": -0.01}, "at_the_top": {"neighbours": {"N": {"count": 2, "shortest_Å": 1.82, "mean_Å": 1.84}, "Si": {"count": 1, "shortest_Å": 2.28, "mean_Å": 2.28}, "W": {"count": 6, "shortest_Å": 2.56, "mean_Å": 2.93}}, "charge_e": 0.85, "volume_Å³": 2.8, "moment_μB": 0.0, "atoms_near": "N -0.07 0.22 1.80; N -1.57 0.44 -0.91; Si 2.06 -0.86 -0.44; W -1.95 1.10 1.25; W -0.39 0.07 -2.56; N 1.20 2.39 0.15; W 1.75 -0.70 2.08; N -2.66 -0.87 1.10; N -1.39 -1.88 -2.10; W 0.77 1.98 2.33; W 0.61 -2.31 -2.09; W -2.89 -1.40 -0.75; W 3.03 1.54 0.01; N 0.24 -3.27 0.94; W -0.51 3.46 0.37"}, "moving_most_across_the_top": "the guest", "at_the_end": {"neighbours": {"N": {"count": 3, "shortest_Å": 1.93, "mean_Å": 1.95}, "Si": {"count": 1, "shortest_Å": 2.36, "mean_Å": 2.36}, "W": {"count": 7, "shortest_Å": 2.56, "mean_Å": 2.82}}, "charge_e": 0.85, "volume_Å³": 2.6, "moment_μB": 0.0}, "jump_Å": 2.44, "neighbours_left_behind": 6, "other_atoms_that_moved_over_1_Å": [], "band": [[0.0, 0.0], [0.1, 0.1], [0.3, 0.31], [0.9, 0.84], [1.6, 1.29], [2.1, 1.06], [2.4, 0.93]], "other_bands'_tops_eV": ["1.29", "1.29", "2.42 (unfinished)", "2.47 (unfinished)", "2.51 (unfinished)"], "moved_with_spin": false, "rise_in_the_cell's_pressure_from_start_to_top_GPa": 0.57}, "notes_on_the_results": {"doubts": ["The host settled by 0.6 eV around this guest, so its cell is no longer quite the one that other guests met."]}}, {"cell": 3, "solution_energy_eV": {"r²SCAN": -0.19, "PBEsol": -0.25, "RPBE": -0.03}, "barrier_eV": {"r²SCAN": 1.59, "PBEsol": 1.69, "RPBE": 1.54}, "top_over_the_element_eV": {"r²SCAN": 1.4, "PBEsol": 1.44, "RPBE": 1.51}, "end_over_start_eV": {"r²SCAN": 1.29, "PBEsol": 1.3, "RPBE": 1.2}, "log10_of_the_hop's_rate_per_s": {"100 °C": {"r²SCAN": -8.6, "PBEsol": -10.0, "RPBE": -7.9, "spread": 2.1}, "400 °C": {"r²SCAN": 1.2, "PBEsol": 0.5, "RPBE": 1.6, "spread": 1.1}}, "in_r²SCAN": {"start's_distance_from_the_void_Å": 1.6, "at_the_start": {"neighbours": {"N": {"count": 3, "shortest_Å": 1.9, "mean_Å": 1.95}, "Si": {"count": 2, "shortest_Å": 2.57, "mean_Å": 2.68}, "W": {"count": 5, "shortest_Å": 2.47, "mean_Å": 2.59}}, "charge_e": 0.84, "volume_Å³": 2.5, "moment_μB": 0.0, "atoms_near": "N -0.09 0.30 -1.87; N -0.64 -1.79 -0.10; N 1.97 -0.45 0.36; W -1.37 -1.28 1.61; W -0.08 2.28 -1.06; W 1.92 1.63 0.46; Si 1.25 -1.14 1.93; N -1.70 0.65 1.90; W 2.00 -0.09 -1.74; W -0.39 -1.76 -2.04; N 1.03 1.38 2.18; Si -1.64 2.08 0.89; W -1.84 0.67 -2.89; Si -3.19 -1.54 -0.20; N 1.83 -2.73 1.43"}, "host_atoms_displaced_over_1_Å_at_the_start": {}, "rise_in_the_cell's_pressure_on_insertion_GPa": 0.62, "estimated_change_at_a_relaxed_volume_eV": {"solution_energy": -0.01, "barrier": -0.02}, "at_the_top": {"neighbours": {"N": {"count": 2, "shortest_Å": 1.76, "mean_Å": 2.02}, "Si": {"count": 2, "shortest_Å": 2.14, "mean_Å": 2.28}, "W": {"count": 6, "shortest_Å": 2.35, "mean_Å": 2.55}}, "charge_e": 0.79, "volume_Å³": 2.3, "moment_μB": 0.0, "atoms_near": "N 1.45 0.85 0.52; Si -1.60 1.33 0.49; N 0.30 -0.37 -2.24; W 0.11 -2.05 -1.14; Si -0.04 -1.90 1.50; W 1.49 1.14 -1.67; W -2.24 -1.22 0.29; W 2.23 -1.03 0.76; W 0.47 1.47 2.10; W -1.65 0.71 -1.99; N 2.18 -2.14 -0.94; W -1.90 0.15 2.82"}, "moving_most_across_the_top": "W, 2.5 Å from the guest", "at_the_end": {"neighbours": {"N": {"count": 1, "shortest_Å": 1.77, "mean_Å": 1.77}, "Si": {"count": 2, "shortest_Å": 2.12, "mean_Å": 2.18}, "W": {"count": 7, "shortest_Å": 2.41, "mean_Å": 2.62}}, "charge_e": 0.78, "volume_Å³": 2.2, "moment_μB": 0.0}, "jump_Å": 3.31, "neighbours_left_behind": 7, "other_atoms_that_moved_over_1_Å": [], "band": [[0.0, 0.0], [1.1, 0.12], [1.3, 0.12], [1.1, 0.29], [0.9, 0.25], [1.2, 0.81], [2.1, 1.24], [2.9, 1.26], [3.2, 1.53], [3.3, 1.58], [3.3, 1.29]], "other_bands'_tops_eV": ["2.17", "2.23 (unfinished)", "2.70 (unfinished)", "2.70 (unfinished)", "2.80 (unfinished)"], "moved_with_spin": false, "rise_in_the_cell's_pressure_from_start_to_top_GPa": 0.58}}, {"cell": 3, "solution_energy_eV": {"r²SCAN": 0.0, "PBEsol": -0.11, "RPBE": 0.07}, "barrier_eV": {"PBEsol": 1.92, "RPBE": 1.85}, "top_over_the_element_eV": {"PBEsol": 1.81, "RPBE": 1.92}, "end_over_start_eV": {"PBEsol": 0.43, "RPBE": 0.43}, "log10_of_the_hop's_rate_per_s": {"100 °C": {"r²SCAN": -13.3, "PBEsol": -13.0, "RPBE": -12.0, "spread": 1.3}, "400 °C": {"r²SCAN": -1.4, "PBEsol": -1.2, "RPBE": -0.7, "spread": 0.7}}, "in_r²SCAN": {"start's_distance_from_the_void_Å": 0.4, "at_the_start": {"neighbours": {"N": {"count": 2, "shortest_Å": 1.94, "mean_Å": 1.96}, "Si": {"count": 2, "shortest_Å": 2.38, "mean_Å": 2.42}, "W": {"count": 7, "shortest_Å": 2.46, "mean_Å": 2.68}}, "charge_e": 0.81, "volume_Å³": 2.5, "moment_μB": 0.0, "atoms_near": "N -1.79 -0.23 -0.69; N 0.23 -1.93 -0.40; Si 1.93 0.41 1.34; W -1.63 1.82 -0.22; Si -2.05 -0.97 0.95; W 0.36 -1.82 1.67; W -0.55 -1.17 -2.17; W 2.18 -1.32 -0.62; W 0.75 1.12 -2.30; N -0.42 2.39 1.37; W 0.90 2.77 -0.16; W -1.54 0.94 2.48"}, "host_atoms_displaced_over_1_Å_at_the_start": {}, "rise_in_the_cell's_pressure_on_insertion_GPa": 0.94, "estimated_change_at_a_relaxed_volume_eV": {"solution_energy": -0.02, "barrier": -0.04}, "at_the_top": {"neighbours": {"N": {"count": 2, "shortest_Å": 1.8, "mean_Å": 1.82}, "Si": {"count": 1, "shortest_Å": 2.09, "mean_Å": 2.09}, "W": {"count": 6, "shortest_Å": 2.32, "mean_Å": 2.83}}, "charge_e": 0.83, "volume_Å³": 2.5, "moment_μB": 0.0}, "moving_most_across_the_top": "the guest", "at_the_end": {"neighbours": {"N": {"count": 3, "shortest_Å": 1.86, "mean_Å": 2.08}, "Si": {"count": 1, "shortest_Å": 2.16, "mean_Å": 2.16}, "W": {"count": 8, "shortest_Å": 2.47, "mean_Å": 2.69}}, "charge_e": 0.82, "volume_Å³": 2.4, "moment_μB": 0.0}, "jump_Å": 2.88, "neighbours_left_behind": 6, "other_atoms_that_moved_over_1_Å": [], "band": [[0.0, 0.0], [0.1, 0.66], [0.1, 0.51], [0.7, 1.2], [1.6, 1.92], [2.3, 1.47], [2.8, 0.94], [2.9, 0.96], [2.8, 1.07], [2.9, 0.42]], "other_bands'_tops_eV": ["2.55", "3.03 (unfinished)", "3.06 (unfinished)", "3.08 (unfinished)", "3.28 (unfinished)"], "moved_with_spin": false, "rise_in_the_cell's_pressure_from_start_to_top_GPa": 0.78}}], "run_times": ["a search for paths on the learned potential PET-MAD-S 1.6 (111 atoms): 2,180 s on 16 vCPUs (Intel Xeon).", "r²SCAN relaxations and elastic bands in our DFT code, for a guest in a void, 20 runs (111 atoms): 16 to 148 s each on one H100.", "searches for saddles and their ends with a learned potential, and not DFT, 9 runs (111 atoms): 16 to 82 s each on one shared H100.", "searches for lower electronic states, and single points in r²SCAN, PBEsol and RPBE, in our DFT code, 8 runs (110 to 111 atoms): 29 to 102 s each on one H100.", "a search for paths on the learned potential PET-MAD-S 1.6, 2 runs (111 atoms): 2,423 to 2,721 s each on 4 vCPUs (AMD EPYC, AMD EPYC 9755).", "r²SCAN relaxation of an element's crystal in our DFT code (1 atoms): 8 s on 8 vCPUs (AMD EPYC).", "PBEsol relaxation of an element's crystal in our DFT code (1 atoms): 7 s on 8 vCPUs (AMD EPYC).", "RPBE relaxation of an element's crystal in our DFT code (1 atoms): 6 s on 8 vCPUs (AMD EPYC).", "searches for lower electronic states, and single points in r²SCAN, PBEsol and RPBE, in our DFT code, 3 runs (110 atoms): 29 to 40 s each on one H200."]}